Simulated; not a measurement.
{"material": "monolayer Bi₂Se₃ on Cr(100)", "family": "contacts to monolayer semiconductors", "design": {"channel": "Bi2Se3", "contact": "Cr", "face": "(100)"}, "system": "monolayer Bi₂Se₃ on Cr(100)", "channel": "Bi₂Se₃", "contact": "Cr", "contact_structure": "bcc", "contact_face": "(100)", "method": "One unstrained sheet on a slab of the contact, relaxed in r²SCAN+rVV10 by our DFT code, with 0.1 eV of Gaussian smearing, from a structure that the learned potential PET-MAD had chosen and relaxed. The Fermi level and the electrostatic potential are from r²SCAN+rVV10 single points in our DFT code. The work of separation is from r²SCAN+rVV10 single points on the whole and its two parts, in our DFT code. The free sheet's HSE06 band edges, from our DFT code, with spin–orbit shifts from HSE06 runs with and without the coupling in our DFT code, are placed by the electrostatic potential at the sheet's innermost atoms. The values are the cells' weighted mean. The check against measurements used spin–orbit shifts from r²SCAN+rVV10 in VASP, and wasn't repeated with the shifts that are used here.", "check_against_measurements": {"summary": "Against published spectra of 18 monolayers on clean conductors (such as those of Bruix et al.), hole barriers were 0.20 eV off (root mean square, and 0.64 at worst), and the change from one channel to another 0.13 eV off, while three monolayer transistors' electron barriers (Xing et al. and Liu et al.) were 0.16 to 0.63 eV under the calculated ones. The change from one contact to another is much less sure: in those spectra it was 0.23 eV off, no better than predicting no change (0.20), and in devices, mostly of thicker flakes that were calculated as one sheet, it was 0.34 eV off against 0.42, a gain that rests on one laboratory's series, with only 5 of 14 large calculated changes measured at half their size or more. One more measured contact gave no result, as its relaxation didn't settle. A later comparison, with one spectrum each of MoSSe, WSSe, PtTe₂, phosphorene, arsenene and PbI₂ (such as that of Sakano et al.), was worse: their hole barriers were 0.38 eV off (0.73 for phosphorene), and a change of channel 0.41 eV, against 0.73 for predicting none. Beyond those, only the dichalcogenides of Mo and W, PtSe₂, InSe and GaSe were compared. The other properties, the metallic compounds and most of the other contacts weren't.", "properties": {"electron barrier": {"bar": "missed, with an error of 0.23 eV in a change of contact in spectra, against 0.20 for predicting no change, though it met the bar in devices and, over all the spectra, for a change of channel", "least_change_taken_as_resolved": "0.45 eV"}, "hole barrier": {"bar": "missed, with an error of 0.23 eV in a change of contact in spectra, against 0.20 for predicting no change, though it met the bar in devices and, over all the spectra, for a change of channel", "least_change_taken_as_resolved": "0.45 eV"}}, "failed": {"a barrier's change between two contacts, against spectra": "an error in a change of 0.23 eV, against a bar of 0.40 and 0.20 for predicting no change, though it beat that against devices"}}, "limits": "This is an ideal, clean and static contact to an undoped sheet, unlike a metal that is evaporated straight onto one. The free sheet's edges are moved rigidly, which leaves out the contact's screening of the gap and the mixing of their states. Barriers read from transistors can be far lower. Only pure Fe, Co and Ni have spin, and no charge density wave is looked for, though a contact's free top layer can relax into one. The sheet can shift one thin slab's work function by up to about 0.3 eV.", "caution": "Some of these results are doubtful; see the notes after them.", "definitions": "The electron barrier is the sheet's conduction edge less the Fermi level, and the hole barrier the Fermi level less its valence edge. The spacing is between the two facing planes of atoms. The work of separation parts the two without letting either relax.", "free_sheet": {"structure": "quintuple layer", "lattice_A": [4.129, 4.129], "ionisation_energy_eV": 6.283, "electron_affinity_eV": 5.511}, "values": {"electron_barrier_eV": -0.4, "hole_barrier_eV": 1.172, "work_function_of_slab_underside_eV": 4.125, "vacuum_level_change_on_adding_sheet_eV": 1.131, "rigid_work_of_separation_J_per_m2": 5.609, "spacing_between_outer_planes_A": 1.498}, "cells": [{"contact_thickness": "6 planes", "contact_strains": [0.0344, -0.0046], "area_A2": 73.84, "weight": 0.5, "values": {"electron_barrier_eV": -0.372, "hole_barrier_eV": 1.144, "work_function_of_slab_underside_eV": 4.11, "vacuum_level_change_on_adding_sheet_eV": 1.172, "rigid_work_of_separation_J_per_m2": 5.484, "spacing_between_outer_planes_A": 1.49}, "largest_force_eV_per_A": 0.023, "structure_from_learned_potential": {"cell_A": [[4.129, 0.0, 0.0], [-2.065, 17.881, 0.0], [0.0, 0.0, 30.834]], "symbols": ["Bi", "Bi", "Se", "Se", "Se", "Bi", "Bi", "Se", "Se", "Se", "Bi", "Bi", "Se", "Se", "Se", "Bi", "Bi", "Se", "Se", "Se", "Bi", "Bi", "Se", "Se", "Se", "Cr", "Cr", "Cr", "Cr", "Cr", "Cr", "Cr", "Cr", "Cr", "Cr", "Cr", "Cr", "Cr", "Cr", "Cr", "Cr", "Cr", "Cr", "Cr", "Cr", "Cr", "Cr", "Cr", "Cr", "Cr", "Cr", "Cr", "Cr", "Cr", "Cr", "Cr", "Cr", "Cr", "Cr", "Cr", "Cr", "Cr", "Cr", "Cr", "Cr", "Cr", "Cr", "Cr", "Cr", "Cr", "Cr", "Cr", "Cr", "Cr", "Cr", "Cr", "Cr", "Cr", "Cr"], "positions_A": [[2.145, 3.843, 21.499], [4.152, 5.068, 17.998], [2.068, 6.39, 19.362], [2.062, 4.277, 15.414], [4.205, 4.896, 23.162], [4.246, 7.422, 22.016], [7.363, 9.368, 17.932], [4.303, 10.088, 20.411], [6.175, 7.921, 15.264], [6.3, 8.333, 23.566], [2.335, 11.401, 22.261], [5.316, 11.578, 18.128], [2.32, 13.442, 20.417], [2.06, 11.602, 15.256], [4.323, 12.607, 23.834], [4.366, 14.763, 22.046], [6.204, 16.327, 16.256], [4.246, 16.909, 19.87], [4.13, 14.04, 15.197], [6.408, 16.243, 23.478], [2.209, 18.216, 21.621], [4.15, 18.277, 17.556], [2.12, 20.674, 19.377], [2.062, 19.655, 15.221], [4.248, 19.561, 23.138], [2.062, 2.146, 13.877], [-0.001, -0.076, 13.744], [2.057, 5.978, 13.744], [-0.005, 3.956, 13.897], [2.06, 9.831, 13.707], [-0.015, 7.942, 13.802], [2.062, 13.797, 13.842], [-0.005, 11.907, 13.836], [0.001, 16.017, 13.813], [2.065, 0.007, 12.512], [2.065, 15.886, 12.507], [2.066, 3.98, 12.492], [0.002, 2.009, 12.525], [2.062, 7.929, 12.452], [-0.001, 5.962, 12.528], [2.062, 11.914, 12.485], [-0.002, 9.908, 12.505], [-0.0, 13.918, 12.527], [0.0, 15.894, 11.025], [2.065, 13.908, 11.025], [2.065, 1.987, 11.025], [0.0, 0.0, 11.025], [2.065, 5.96, 11.025], [0.0, 3.974, 11.025], [2.065, 9.934, 11.025], [0.0, 7.947, 11.025], [0.0, 11.921, 11.025], [0.0, 13.908, 9.693], [2.065, 11.921, 9.693], [2.065, 0.0, 9.693], [2.065, 15.894, 9.693], [2.065, 3.974, 9.693], [0.0, 1.987, 9.693], [2.065, 7.947, 9.693], [0.0, 5.96, 9.693], [0.0, 9.934, 9.693], [0.0, 11.921, 8.14], [2.065, 9.934, 8.14], [0.0, 15.894, 8.14], [2.065, 13.908, 8.14], [2.065, 1.987, 8.14], [0.0, 0.0, 8.14], [2.065, 5.96, 8.14], [0.0, 3.974, 8.14], [0.0, 7.947, 8.14], [0.0, 9.934, 7.0], [2.065, 7.947, 7.0], [0.0, 13.908, 7.0], [2.065, 11.921, 7.0], [2.065, 0.0, 7.0], [2.065, 15.894, 7.0], [2.065, 3.974, 7.0], [0.0, 1.987, 7.0], [0.0, 5.96, 7.0]]}, "structure_after_dft": {"cell_A": [[4.129, 0.0, 0.0], [-2.065, 17.881, 0.0], [0.0, 0.0, 30.834]], "symbols": ["Bi", "Bi", "Se", "Se", "Se", "Bi", "Bi", "Se", "Se", "Se", "Bi", "Bi", "Se", "Se", "Se", "Bi", "Bi", "Se", "Se", "Se", "Bi", "Bi", "Se", "Se", "Se", "Cr", "Cr", "Cr", "Cr", "Cr", "Cr", "Cr", "Cr", "Cr", "Cr", "Cr", "Cr", "Cr", "Cr", "Cr", "Cr", "Cr", "Cr", "Cr", "Cr", "Cr", "Cr", "Cr", "Cr", "Cr", "Cr", "Cr", "Cr", "Cr", "Cr", "Cr", "Cr", "Cr", "Cr", "Cr", "Cr", "Cr", "Cr", "Cr", "Cr", "Cr", "Cr", "Cr", "Cr", "Cr", "Cr", "Cr", "Cr", "Cr", "Cr", "Cr", "Cr", "Cr", "Cr"], "positions_A": [[2.192, 3.759, 21.427], [4.214, 5.018, 17.958], [2.12, 6.336, 19.322], [2.064, 4.272, 15.4], [4.246, 4.812, 23.054], [4.231, 7.35, 21.851], [7.361, 9.541, 17.882], [4.342, 10.007, 20.374], [6.169, 7.933, 15.176], [6.287, 8.238, 23.43], [2.394, 11.269, 22.175], [5.309, 11.753, 18.07], [2.404, 13.367, 20.385], [2.038, 11.61, 15.274], [4.337, 12.479, 23.795], [4.429, 14.639, 22.062], [6.234, 16.459, 16.132], [4.295, 16.687, 19.758], [4.138, 14.054, 15.298], [6.485, 16.167, 23.427], [2.278, 18.067, 21.484], [4.182, 18.339, 17.657], [2.162, 20.575, 19.297], [2.069, 19.664, 15.251], [4.307, 19.418, 22.981], [2.07, 2.173, 13.866], [0.007, -0.018, 13.737], [2.072, 5.958, 13.724], [0.005, 3.941, 13.849], [2.071, 9.89, 13.69], [-0.014, 7.97, 13.78], [2.064, 13.731, 13.846], [-0.006, 11.998, 13.827], [-0.005, 15.903, 13.787], [2.064, 0.013, 12.512], [2.065, 15.883, 12.531], [2.066, 3.981, 12.508], [0.002, 2.029, 12.541], [2.061, 7.93, 12.496], [-0.002, 5.969, 12.505], [2.061, 11.922, 12.493], [-0.002, 9.911, 12.49], [-0.001, 13.906, 12.539], [0.0, 15.894, 11.037], [2.065, 13.908, 11.037], [2.065, 1.987, 11.037], [0.0, 0.0, 11.037], [2.065, 5.96, 11.037], [0.0, 3.974, 11.037], [2.065, 9.934, 11.037], [0.0, 7.947, 11.037], [0.0, 11.921, 11.037], [0.0, 13.908, 9.734], [2.065, 11.921, 9.734], [2.065, 0.0, 9.734], [2.065, 15.894, 9.734], [2.065, 3.974, 9.734], [0.0, 1.987, 9.734], [2.065, 7.947, 9.734], [0.0, 5.96, 9.734], [0.0, 9.934, 9.734], [0.0, 11.921, 8.222], [2.065, 9.934, 8.222], [0.0, 15.894, 8.222], [2.065, 13.908, 8.222], [2.065, 1.987, 8.222], [0.0, 0.0, 8.222], [2.065, 5.96, 8.222], [0.0, 3.974, 8.222], [0.0, 7.947, 8.222], [0.0, 9.934, 7.026], [2.065, 7.947, 7.026], [0.0, 13.908, 7.026], [2.065, 11.921, 7.026], [2.065, 0.0, 7.026], [2.065, 15.894, 7.026], [2.065, 3.974, 7.026], [0.0, 1.987, 7.026], [0.0, 5.96, 7.026]]}}, {"contact_thickness": "7 planes", "contact_strains": [0.0344, -0.0046], "area_A2": 73.84, "weight": 0.5, "values": {"electron_barrier_eV": -0.428, "hole_barrier_eV": 1.2, "work_function_of_slab_underside_eV": 4.14, "vacuum_level_change_on_adding_sheet_eV": 1.09, "rigid_work_of_separation_J_per_m2": 5.734, "spacing_between_outer_planes_A": 1.506}, "largest_force_eV_per_A": 0.03, "structure_from_learned_potential": {"cell_A": [[4.129, 0.0, 0.0], [-2.065, 17.881, 0.0], [0.0, 0.0, 32.468]], "symbols": ["Bi", "Bi", "Se", "Se", "Se", "Bi", "Bi", "Se", "Se", "Se", "Bi", "Bi", "Se", "Se", "Se", "Bi", "Bi", "Se", "Se", "Se", "Bi", "Bi", "Se", "Se", "Se", "Cr", "Cr", "Cr", "Cr", "Cr", "Cr", "Cr", "Cr", "Cr", "Cr", "Cr", "Cr", "Cr", "Cr", "Cr", "Cr", "Cr", "Cr", "Cr", "Cr", "Cr", "Cr", "Cr", "Cr", "Cr", "Cr", "Cr", "Cr", "Cr", "Cr", "Cr", "Cr", "Cr", "Cr", "Cr", "Cr", "Cr", "Cr", "Cr", "Cr", "Cr", "Cr", "Cr", "Cr", "Cr", "Cr", "Cr", "Cr", "Cr", "Cr", "Cr", "Cr", "Cr", "Cr", "Cr", "Cr", "Cr", "Cr", "Cr", "Cr", "Cr", "Cr", "Cr"], "positions_A": [[2.397, 2.905, 23.762], [3.708, 2.511, 19.337], [2.248, 5.221, 20.875], [2.082, 3.688, 16.721], [4.486, 4.384, 25.033], [4.374, 6.302, 22.956], [6.391, 7.446, 19.45], [4.287, 8.754, 20.862], [4.14, 6.269, 16.85], [6.424, 7.411, 24.564], [2.344, 9.911, 23.37], [5.427, 11.885, 19.364], [2.301, 12.603, 21.853], [4.119, 9.982, 16.682], [4.388, 10.77, 24.959], [4.454, 13.813, 23.844], [7.492, 14.059, 19.582], [4.429, 15.996, 22.121], [4.117, 13.925, 16.653], [6.453, 14.891, 25.468], [2.323, 17.22, 23.81], [3.721, 18.196, 19.537], [2.468, 19.575, 21.859], [4.15, 17.82, 16.65], [4.409, 18.643, 25.375], [2.081, 1.92, 15.158], [0.018, -0.014, 15.211], [2.075, 5.866, 15.341], [0.024, 4.119, 15.337], [2.066, 9.961, 15.252], [0.016, 7.98, 15.19], [2.068, 13.918, 15.235], [0.012, 11.942, 15.183], [0.015, 15.872, 15.158], [2.068, -0.025, 13.845], [2.063, 15.883, 13.929], [2.072, 3.981, 13.919], [0.007, 1.974, 13.927], [2.066, 7.951, 13.944], [0.006, 5.959, 13.91], [2.059, 11.925, 13.944], [-0.002, 9.947, 13.88], [-0.006, 13.904, 13.854], [0.0, 15.894, 12.48], [2.065, 13.908, 12.48], [2.065, 1.987, 12.48], [0.0, 0.0, 12.48], [2.065, 5.96, 12.48], [0.0, 3.974, 12.48], [2.065, 9.934, 12.48], [0.0, 7.947, 12.48], [0.0, 11.921, 12.48], [0.0, 13.908, 11.053], [2.065, 11.921, 11.053], [2.065, 0.0, 11.053], [2.065, 15.894, 11.053], [2.065, 3.974, 11.053], [0.0, 1.987, 11.053], [2.065, 7.947, 11.053], [0.0, 5.96, 11.053], [0.0, 9.934, 11.053], [0.0, 11.921, 9.676], [2.065, 9.934, 9.676], [0.0, 15.894, 9.676], [2.065, 13.908, 9.676], [2.065, 1.987, 9.676], [0.0, 0.0, 9.676], [2.065, 5.96, 9.676], [0.0, 3.974, 9.676], [0.0, 7.947, 9.676], [0.0, 9.934, 8.148], [2.065, 7.947, 8.148], [0.0, 13.908, 8.148], [2.065, 11.921, 8.148], [2.065, 0.0, 8.148], [2.065, 15.894, 8.148], [2.065, 3.974, 8.148], [0.0, 1.987, 8.148], [0.0, 5.96, 8.148], [0.0, 7.947, 7.0], [2.065, 5.96, 7.0], [0.0, 11.921, 7.0], [2.065, 9.934, 7.0], [0.0, 15.894, 7.0], [2.065, 13.908, 7.0], [2.065, 1.987, 7.0], [0.0, 0.0, 7.0], [0.0, 3.974, 7.0]]}, "structure_after_dft": {"cell_A": [[4.129, 0.0, 0.0], [-2.065, 17.881, 0.0], [0.0, 0.0, 32.468]], "symbols": ["Bi", "Bi", "Se", "Se", "Se", "Bi", "Bi", "Se", "Se", "Se", "Bi", "Bi", "Se", "Se", "Se", "Bi", "Bi", "Se", "Se", "Se", "Bi", "Bi", "Se", "Se", "Se", "Cr", "Cr", "Cr", "Cr", "Cr", "Cr", "Cr", "Cr", "Cr", "Cr", "Cr", "Cr", "Cr", "Cr", "Cr", "Cr", "Cr", "Cr", "Cr", "Cr", "Cr", "Cr", "Cr", "Cr", "Cr", "Cr", "Cr", "Cr", "Cr", "Cr", "Cr", "Cr", "Cr", "Cr", "Cr", "Cr", "Cr", "Cr", "Cr", "Cr", "Cr", "Cr", "Cr", "Cr", "Cr", "Cr", "Cr", "Cr", "Cr", "Cr", "Cr", "Cr", "Cr", "Cr", "Cr", "Cr", "Cr", "Cr", "Cr", "Cr", "Cr", "Cr", "Cr"], "positions_A": [[2.33, 2.558, 23.698], [3.561, 2.277, 19.394], [2.083, 4.801, 21.123], [2.063, 3.632, 16.753], [4.369, 3.985, 25.068], [4.252, 5.991, 23.172], [6.241, 6.976, 19.61], [4.164, 8.396, 20.875], [4.13, 6.29, 16.815], [6.284, 7.177, 24.694], [2.156, 9.63, 23.326], [5.394, 11.699, 19.337], [2.292, 12.254, 21.833], [4.114, 10.028, 16.596], [4.211, 10.52, 24.907], [4.438, 13.499, 23.698], [7.475, 13.893, 19.492], [4.449, 15.726, 22.038], [4.086, 13.986, 16.679], [6.403, 14.539, 25.379], [2.313, 16.886, 23.795], [3.578, 17.95, 19.453], [2.317, 19.222, 21.879], [4.125, 17.83, 16.629], [4.426, 18.31, 25.355], [2.071, 1.907, 15.117], [0.006, 0.057, 15.164], [2.067, 5.749, 15.31], [-0.008, 4.221, 15.296], [2.056, 9.792, 15.189], [0.003, 7.99, 15.131], [2.059, 13.802, 15.195], [0.013, 12.032, 15.152], [0.019, 15.887, 15.137], [2.066, -0.029, 13.823], [2.067, 15.893, 13.866], [2.065, 3.975, 13.876], [0.003, 1.963, 13.865], [2.064, 7.961, 13.87], [0.0, 5.961, 13.86], [2.063, 11.941, 13.866], [-0.002, 9.969, 13.869], [-0.003, 13.922, 13.823], [0.0, 15.894, 12.45], [2.065, 13.908, 12.45], [2.065, 1.987, 12.45], [0.0, 0.0, 12.45], [2.065, 5.96, 12.45], [0.0, 3.974, 12.45], [2.065, 9.934, 12.45], [0.0, 7.947, 12.45], [0.0, 11.921, 12.45], [0.0, 13.908, 11.056], [2.065, 11.921, 11.056], [2.065, 0.0, 11.056], [2.065, 15.894, 11.056], [2.065, 3.974, 11.056], [0.0, 1.987, 11.056], [2.065, 7.947, 11.056], [0.0, 5.96, 11.056], [0.0, 9.934, 11.056], [0.0, 11.921, 9.682], [2.065, 9.934, 9.682], [0.0, 15.894, 9.682], [2.065, 13.908, 9.682], [2.065, 1.987, 9.682], [0.0, 0.0, 9.682], [2.065, 5.96, 9.682], [0.0, 3.974, 9.682], [0.0, 7.947, 9.682], [0.0, 9.934, 8.219], [2.065, 7.947, 8.219], [0.0, 13.908, 8.219], [2.065, 11.921, 8.219], [2.065, 0.0, 8.219], [2.065, 15.894, 8.219], [2.065, 3.974, 8.219], [0.0, 1.987, 8.219], [0.0, 5.96, 8.219], [0.0, 7.947, 7.005], [2.065, 5.96, 7.005], [0.0, 11.921, 7.005], [2.065, 9.934, 7.005], [0.0, 15.894, 7.005], [2.065, 13.908, 7.005], [2.065, 1.987, 7.005], [0.0, 0.0, 7.005], [0.0, 3.974, 7.005]]}}], "notes_on_the_results": {"notes": ["a negative electron barrier means that there is none, and its size is overstated, by up to 0.51 eV, since in the slab's own method, which has no spin–orbit coupling, that band begins to fill so much later", "a bond in the sheet has changed by over 10%, so the barriers only say where the free sheet's edges would lie"]}, "run_times": ["starting structure from the learned potential PET-MAD, 2 runs (79 to 88 atoms): 114 to 120 s each on 16 vCPUs (Intel Xeon).", "r²SCAN+rVV10 relaxation in our DFT code, 2 runs (79 to 88 atoms): 3,089 to 4,002 s each on 16 vCPUs (AMD EPYC, Intel Xeon).", "r²SCAN+rVV10 single point in our DFT code, 2 runs (79 to 88 atoms): 174 to 281 s each on 60 vCPUs (Intel Xeon).", "r²SCAN+rVV10 single points on the whole and its two parts in our DFT code, 2 runs (79 to 88 atoms): 235 to 1,312 s each on 16 vCPUs (AMD EPYC, Intel Xeon).", "HSE06 run on the free sheet of Bi₂Se₃ for its spin–orbit shifts, without the coupling, started from r²SCAN, in our DFT code (5 atoms): 58 s on 16 vCPUs (Intel Xeon).", "HSE06 run on the free sheet of Bi₂Se₃ for its spin–orbit shifts, with the coupling, started from r²SCAN, in our DFT code (5 atoms): 725 s on 16 vCPUs (Intel Xeon)."]}